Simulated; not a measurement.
{"formula": "ZnC8O4F4·4H2O", "space_group": "P-1", "property": "Seebeck coefficient against doping and temperature", "of": {"carriers": "holes"}, "method": {"name": "Boltzmann equation at a constant relaxation time, on r²SCAN's bands with spin–orbit coupling and without rVV10", "program": "The DFT code and BoltzTraP2 26.3.1", "known_error": "In our only tests with gaps over 1 eV in r²SCAN, on three oxides and TiCoSb, whose gaps reach 2.2 eV, it fell short of all 14 measured coefficients, typically by a third. Our checks add no k-points between the lines that a note describes, so a value can occasionally be off by several times what they show, above all where many bands cross near an edge, as in a supercell."}, "notes": ["Each mass is that of one parabolic band with as many holes and the same conductivity or Seebeck coefficient.", "While one sign of carrier conducts, the coefficient depends on how the relaxation time changes with energy, and not on its length. The second set of values has scattering in proportion to the density of states, which in doped crystals missed measurements by more, nearly always falling short, and sometimes had the wrong sign.", "The highest power factor is sought among the dopings of 10¹⁷ to 10²¹ per cm³ that give the coefficient the carriers' own sign, and leave the Fermi level within 0.5 eV of the gap.", "Doping only moves the Fermi level in the static crystal's bands, which is crude at 10²¹ per cm³. Phonon drag and polarons are left out, and whether the crystal can be so doped or so heated isn't calculated.", "The remaining notes are on the crystal's structure and ground state.", "The gap in r²SCAN+rVV10 is typically 20 to 30% too narrow, by our tests."], "caution": "Some of these results are doubtful; see the notes after them.", "structure": {"cell": {"a": 5.04, "b": 6.481, "c": 8.954, "alpha": 73.26, "beta": 91.04, "gamma": 74.15}, "sites": [["Zn", "1a", 0, 0, 0], ["H", "2i", 0.1604, 0.1773, 0.209], ["H", "2i", 0.1853, 0.5916, 0.0847], ["H", "2i", 0.3138, 0.6596, 0.9277], ["H", "2i", 0.4225, -0.0049, 0.1815], ["C", "2i", 0.1843, 0.3673, 0.7638], ["C", "2i", 0.3421, 0.438, 0.6265], ["C", "2i", 0.3838, 0.3272, 0.513], ["C", "2i", 0.4593, 0.6134, 0.6087], ["O", "2i", 0.0204, 0.5201, 0.8052], ["O", "2i", 0.2283, 0.1586, 0.8269], ["O", "2i", 0.2207, 0.0366, 0.1837], ["O", "2i", 0.2927, 0.6925, 0.0263], ["F", "2i", 0.2669, 0.165, 0.5168], ["F", "2i", 0.4297, 0.7276, 0.7135]], "relaxed_in": "r²SCAN+rVV10", "starting_structure": "a measured one from the Crystallography Open Database"}, "values": {"net_doping_per_cm3": [1e+18, 1e+19, 1e+20, 1e+21], "seebeck_coefficient_microvolt_per_K": {"300 K": [746, 547, 348, 145], "600 K": [766, 568, 369, 162], "900 K": [788, 589, 391, 188]}, "seebeck_coefficient_with_scattering_by_density_of_states_microvolt_per_K": {"300 K": [742, 544, 346, 148], "600 K": [768, 570, 371, 165], "900 K": [794, 595, 396, 195]}, "seebeck_coefficient_by_axis_microvolt_per_K": {"best conducting": {"300 K": [752, 554, 354, 149], "600 K": [766, 568, 368, 160], "900 K": [778, 579, 380, 174]}, "second": {"300 K": [722, 524, 325, 128], "600 K": [766, 567, 369, 167], "900 K": [800, 601, 403, 206]}, "third": {"300 K": [676, 477, 278, 70], "600 K": [787, 589, 392, 224], "900 K": [1000, 802, 606, 426]}}, "conductivity_over_relaxation_time_1e18_per_ohm_m_s": {"300 K": [0.0018, 0.018, 0.18, 1.6], "600 K": [0.0012, 0.012, 0.12, 1.1], "900 K": [0.0009, 0.009, 0.089, 0.8]}, "conductivity_over_relaxation_time_by_axis_1e18_per_ohm_m_s": {"best conducting": {"300 K": [0.0045, 0.045, 0.45, 4.2], "600 K": [0.0031, 0.031, 0.3, 2.7], "900 K": [0.0022, 0.022, 0.22, 2.0]}, "second": {"300 K": [0.00078, 0.0077, 0.076, 0.6], "600 K": [0.00047, 0.0047, 0.046, 0.41], "900 K": [0.00036, 0.0036, 0.035, 0.32]}, "third": {"300 K": [0.00015, 0.0015, 0.014, 0.087], "600 K": [6.7e-05, 0.00066, 0.0065, 0.052], "900 K": [9e-05, 0.0009, 0.009, 0.092]}}, "fermi_level_below_the_valence_band_top_eV": {"300 K": [-0.18, -0.12, -0.06, 0.01], "600 K": [-0.39, -0.28, -0.16, -0.03], "900 K": [-0.62, -0.44, -0.26, -0.07]}, "conductivity_mass_in_electron_masses": {"300 K": [15, 16, 16, 17], "600 K": [23, 23, 24, 26], "900 K": [31, 31, 32, 35]}, "seebeck_mass_in_electron_masses": {"300 K": [7.1, 7.0, 6.9, 5.8], "600 K": [4.1, 4.1, 4.1, 3.4], "900 K": [3.3, 3.3, 3.2, 2.9]}, "highest_power_factor_over_relaxation_time_1e10_W_per_m_K2_s": {"300 K": 3.7, "600 K": 3.0, "900 K": 2.8}, "doping_at_that_power_factor_per_cm3": {"300 K": 6e+20, "600 K": 7e+20, "900 K": 9e+20}, "seebeck_coefficient_at_that_power_factor_microvolt_per_K": {"300 K": 194, "600 K": 202, "900 K": 198}, "gap_of_these_bands_eV": 3.55}, "ground_state": {"method": "r²SCAN+rVV10", "program": "dft", "energy_above_hull_meV_per_atom": 202, "magnetic_order": "none"}, "notes_on_the_results": {"notes": ["The holes are so heavy that they may hop rather than move in bands, which the calculation assumes.", "The bands have a gap of 3.55 eV, against a gap of 3.55 eV without spin–orbit coupling.", "Within 0.3 eV of their top, the valence bands have maxima at the zone-boundary point k = (0.5, 0.5, 0) (one valley). Here k is in the reciprocal axes of the conventional cell. Valleys with a barrier of under 15 meV between them count as one. Where two bands cross, the interpolation can make the crossing look like a valley.", "The sums count the calculated bands' states within 1.2 eV of the band edges, with BoltzTraP2's limit on the Fermi function's argument (fd._FD_XMAX) set to 60. For the second set, our script finds the mean squared velocity at each energy in bins of 0.005 meV, on up to eight randomly shifted k-meshes.", "BoltzTraP2 interpolated the bands from 804 k-points that symmetry leaves distinct, and misses further points near the edges by about 1 meV. The crystal's lattice planes lie up to 8.5 Å apart, so each k-point near a band edge was put on a line of 16 across the zone, at right angles to those planes. As a check, the sums were repeated with lines of half as many, and with a Fourier series that is smoother from one line to the next, each time with other random shifts. That changes the given tables of Seebeck coefficients and conductivities by 1% or less, with a coefficient's size taken as at least 86 μV/K and at most 500.", "The values without an axis are for grains of all orientations side by side. In so low a symmetry the axes are the conductivity's principal ones, which are found anew at each doping and temperature. It can conduct under 5% as well along the third as it does at best, so the coefficient there is of little use.", "The remaining notes are on the crystal's structure and ground state.", "Its volume ends 8% smaller than in the measured structure from which it began. The calculation leaves out thermal and zero-point expansion."]}, "run_times": {"this_property": ["r²SCAN single point, 2 runs (29 atoms): 6 s (48 k-points) and 15 s (160 k-points) on 16 vCPUs (AMD EPYC).", "r²SCAN single point with band energies, 2 runs (29 atoms, 48 k-points): 8 s (bands at 7 k-points) and 13 s (bands at 101 k-points) on 16 vCPUs (AMD EPYC).", "r²SCAN+SOC single point with band energies, 2 runs (29 atoms, 48 k-points): 24 s (bands at 46 k-points) and 43 s (bands at 82 k-points) on 16 vCPUs (AMD EPYC).", "r²SCAN+SOC single point with band energies, 3 runs (29 atoms, 48 k-points, bands at 238 k-points): 2.6 to 4.2 min each on 16 vCPUs (Intel Xeon), summing to 10 min.", "BoltzTraP2, band interpolation and Boltzmann transport, 3 runs (29 atoms, 7 bands): from 14 s (404 irreducible k-points) to 16 s (804 irreducible k-points) on 4 vCPUs (AMD EPYC), summing to 46 s.", "BoltzTraP2, band interpolation and search for valleys (29 atoms, 7 bands, 96 irreducible k-points): 2 s on 4 vCPUs (Intel Xeon).", "Together these used 3.2 vCPU-hours."]}}